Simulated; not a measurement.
{"material": "amorphous Hf₁O₁.₇₁N₀.₁₉ on GaSb", "family": "amorphous insulators on silicon, germanium and other cubic channels", "design": {"channel": "GaSb", "host": "Hf", "guest": "Hf", "share": 0.3, "nitrogen": 0.1}, "what": "one periodic stack of amorphous Hf₁O₁.₇₁N₀.₁₉ and GaSb(001), with two interfaces", "formula": "Ga48Hf53N12O100Sb40", "method": "A stack is periodic, with two abrupt interfaces on GaSb(001), and has no native oxide, interlayer, hydrogen or fixed charge. Both of the channel's faces end in Ga. The insulator has just enough extra anions to take the electrons of the faces' cut bonds. The insulator was melted and quenched between the faces by the learned potential PET-MAD, with every mass set to 25 u, under restraints that keep the channel whole, its back bonds free of anions, the anions apart and the film unpolarised. Then r²SCAN relaxed it for up to about eight steps at one k-point, with the channel's inner planes held, and lined up the two sides by the potentials at their atoms. The insulator's edges are medians over 6 cells of the glass alone, which PET-MAD quenched and r²SCAN relaxed. They are from PBE0 with 1/ε∞ of exact exchange, in one snapshot of PET-MAD's zero-point and 300 K vibrations. The channel's edges are HSE06's at r²SCAN's lattice, with the valence edge raised as spin–orbit coupling raises r²SCAN's. The code is our DFT code, but for the channel's lattice and spin–orbit shift and the glass's ε∞, which are VASP's.", "check_against_measurements": {"summary": "This method failed its check, against internal photoemission from one group on 12 channels and photoemission from seven groups on silicon. Between channels, a change in the insulator's conduction edge over the channel's valence edge was 0.68 eV off (root mean square), where 0.5 was allowed and predicting no change gives 0.70. A change of insulator was 0.69 eV off for electrons, against 0.64, and 0.87 for holes, against 0.92. Without silica, both were about twice as far off as predicting no change. Against internal photoemission, the conduction edges of insulators other than silica lay 0.5 eV too low on silicon, on average, and 0.5 eV too high on germanium. Barriers for holes were 0.7 eV too high on average, and Al₂O₃'s and HfO₂'s on silicon 0.9 to 2.3 eV too high. Nine of the alloy channels weren't compared, SiGe among them. The channel's gap, which the barrier for electrons subtracts, is unchecked, as are the density, the permittivity and the bonds.", "properties": {}}, "caveats": ["The potential feels no long-range field, and it sets where the ions near the interface end up, and so the interface's dipole. Melting eight pairs again in r²SCAN moved their mean barriers by up to 0.7 eV, and the standard errors leave that out.", "A stack has a gap if r²SCAN gives it over 0.3 eV at its one k-point. The others are averaged in, and the mean is unsound if they are the majority.", "By our own rule, a cell is partly crystallised if its cations' strongest Bragg peak is over half a perfect crystal's. Glassy ones have 0.15 to 0.4 of it, and some lie between.", "The hybrid's gaps of these glasses can miss those of real films by about 2 eV either way. Silica's is 9.9 eV against a measured 8.9 (Afanas'ev and Stesmans, 2000)."], "this_stack": {"electron_barrier_ev": 2.244, "hole_barrier_ev": 2.537, "r2scan_gap_at_one_k_point_ev": 1.051}, "mean_of_all_stacks": {"electron_barrier_ev": 2.028, "hole_barrier_ev": 2.752, "percent_with_a_gap": 90.0}, "partly_crystallised": false, "strongest_bragg_peak_of_the_cations": 0.26, "mean_atom_of_the_channel_faces": {"bonds_to_insulator_anions": 1.938, "bonds_to_insulator_cations": 0.188, "bonds_along_the_face": 0.0, "share_with_under_four_bonds": 0.125}, "largest_force_left_ev_angstrom": 0.102, "quench_ps": 13.8, "structure_from_learned_potential": {"lattice_angstrom": [[12.272, 0.0, 0.0], [0.0, 12.272, 0.0], [0.0, 0.0, 32.089]], "sites_fractional": [["Ga", 0.0033, 0.0191, 0.4711], ["Ga", 0.2322, 0.2257, 0.4691], ["Ga", 0.0339, 0.5128, 0.4841], ["Ga", 0.218, 0.7001, 0.4822], ["Ga", 0.5346, 0.0465, 0.4896], ["Ga", 0.701, 0.2803, 0.4995], ["Ga", 0.5335, 0.5235, 0.4771], ["Ga", 0.72, 0.7276, 0.4575], ["Sb", 0.1227, 0.3766, 0.4295], ["Sb", 0.3861, 0.1183, 0.4313], ["Sb", 0.1205, 0.8609, 0.4338], ["Sb", 0.3698, 0.6164, 0.4326], ["Sb", 0.6251, 0.3719, 0.4312], ["Sb", 0.8554, 0.1451, 0.4378], ["Sb", 0.622, 0.9002, 0.432], ["Sb", 0.8872, 0.6166, 0.4319], ["Ga", 0.9913, 0.2461, 0.3847], ["Ga", 0.2481, 0.9907, 0.385], ["Ga", 0.9999, 0.7493, 0.3822], ["Ga", 0.2506, 0.4991, 0.3821], ["Ga", 0.4995, 0.2493, 0.3824], ["Ga", 0.7571, 0.0113, 0.3839], ["Ga", 0.4948, 0.7536, 0.386], ["Ga", 0.7529, 0.4974, 0.3834], ["Sb", 0.125, 0.125, 0.3346], ["Sb", 0.375, 0.375, 0.3346], ["Sb", 0.125, 0.625, 0.3346], ["Sb", 0.375, 0.875, 0.3346], ["Sb", 0.625, 0.125, 0.3346], ["Sb", 0.875, 0.375, 0.3346], ["Sb", 0.625, 0.625, 0.3346], ["Sb", 0.875, 0.875, 0.3346], ["Ga", 0.0, 0.0, 0.2868], ["Ga", 0.25, 0.25, 0.2868], ["Ga", 0.0, 0.5, 0.2868], ["Ga", 0.25, 0.75, 0.2868], ["Ga", 0.5, 0.0, 0.2868], ["Ga", 0.75, 0.25, 0.2868], ["Ga", 0.5, 0.5, 0.2868], ["Ga", 0.75, 0.75, 0.2868], ["Sb", 0.125, 0.375, 0.239], ["Sb", 0.375, 0.125, 0.239], ["Sb", 0.125, 0.875, 0.239], ["Sb", 0.375, 0.625, 0.239], ["Sb", 0.625, 0.375, 0.239], ["Sb", 0.875, 0.125, 0.239], ["Sb", 0.625, 0.875, 0.239], ["Sb", 0.875, 0.625, 0.239], ["Ga", 0.0, 0.25, 0.1912], ["Ga", 0.25, 0.0, 0.1912], ["Ga", 0.0, 0.75, 0.1912], ["Ga", 0.25, 0.5, 0.1912], ["Ga", 0.5, 0.25, 0.1912], ["Ga", 0.75, 0.0, 0.1912], ["Ga", 0.5, 0.75, 0.1912], ["Ga", 0.75, 0.5, 0.1912], ["Sb", 0.125, 0.125, 0.1434], ["Sb", 0.375, 0.375, 0.1434], ["Sb", 0.125, 0.625, 0.1434], ["Sb", 0.375, 0.875, 0.1434], ["Sb", 0.625, 0.125, 0.1434], ["Sb", 0.875, 0.375, 0.1434], ["Sb", 0.625, 0.625, 0.1434], ["Sb", 0.875, 0.875, 0.1434], ["Ga", 0.0027, 0.999, 0.0932], ["Ga", 0.2558, 0.2457, 0.0938], ["Ga", 0.0077, 0.4909, 0.0966], ["Ga", 0.2508, 0.7505, 0.0961], ["Ga", 0.5106, 0.9919, 0.0964], ["Ga", 0.7489, 0.2503, 0.0945], ["Ga", 0.5027, 0.4958, 0.0949], ["Ga", 0.7508, 0.7525, 0.095], ["Sb", 0.1336, 0.3734, 0.0443], ["Sb", 0.3875, 0.1127, 0.049], ["Sb", 0.1374, 0.8778, 0.0455], ["Sb", 0.3737, 0.6238, 0.0491], ["Sb", 0.6204, 0.368, 0.0459], ["Sb", 0.8732, 0.1257, 0.0445], ["Sb", 0.6408, 0.887, 0.0435], ["Sb", 0.8804, 0.6191, 0.0538], ["Ga", 0.9861, 0.2661, 0.9989], ["Ga", 0.304, 0.9623, 0.9988], ["Ga", 0.0171, 0.7301, 0.0082], ["Ga", 0.2204, 0.5389, 0.9998], ["Ga", 0.5161, 0.2179, 0.997], ["Ga", 0.7247, 0.0516, 0.9887], ["Ga", 0.4931, 0.7642, 0.0082], ["Ga", 0.7709, 0.4829, 0.0067], ["O", 0.2165, 0.9381, 0.5714], ["O", 0.3394, 0.6784, 0.7935], ["O", 0.833, 0.4429, 0.8661], ["Hf", 0.5188, 0.6879, 0.6628], ["O", 0.2228, 0.5049, 0.6742], ["Hf", 0.0516, 0.2315, 0.6311], ["O", 0.6286, 0.1077, 0.7826], ["O", 0.7151, 0.1275, 0.6828], ["O", 0.2006, 0.622, 0.8547], ["Hf", 0.3973, 0.4088, 0.9305], ["Hf", 0.283, 0.2905, 0.582], ["O", 0.45, 0.7661, 0.7137], ["O", 0.5992, 0.6123, 0.7101], ["Hf", 0.4302, 0.3855, 0.7587], ["O", 0.1368, 0.1069, 0.4773], ["Hf", 0.8675, 0.4373, 0.9275], ["O", 0.9246, 0.1687, 0.8501], ["N", 0.6325, 0.1583, 0.9651], ["O", 0.4102, 0.5162, 0.7219], ["O", 0.4548, 0.7413, 0.5756], ["O", 0.1314, 0.3598, 0.6018], ["O", 0.5144, 0.1917, 0.8849], ["O", 0.9272, 0.291, 0.6775], ["O", 0.0099, 0.5168, 0.9036], ["O", 0.0421, 0.0555, 0.7372], ["O", 0.5808, 0.7564, 0.7868], ["N", 0.604, 0.8178, 0.6424], ["O", 0.1337, 0.5998, 0.5135], ["N", 0.6097, 0.6576, 0.4836], ["Hf", 0.526, 0.1557, 0.5783], ["Hf", 0.9197, 0.8598, 0.9195], ["O", 0.0967, 0.362, 0.8404], ["O", 0.5664, 0.0352, 0.6221], ["O", 0.5873, 0.7756, 0.8796], ["O", 0.703, 0.3373, 0.6901], ["Hf", 0.7473, 0.7705, 0.6081], ["Hf", 0.6914, 0.72, 0.8323], ["O", 0.8815, 0.7133, 0.7191], ["O", 0.5477, 0.7136, 0.9568], ["O", 0.7462, 0.4243, 0.6218], ["Hf", 0.9849, 0.4722, 0.8379], ["O", 0.3528, 0.0515, 0.6779], ["O", 0.1892, 0.6252, 0.739], ["Hf", 0.9344, 0.6559, 0.6582], ["O", 0.806, 0.2359, 0.7613], ["O", 0.8704, 0.4326, 0.7919], ["Hf", 0.1132, 0.5223, 0.5801], ["O", 0.9131, 0.7835, 0.6177], ["O", 0.42, 0.9272, 0.7772], ["Hf", 0.7069, 0.4456, 0.823], ["O", 0.3589, 0.6673, 0.6466], ["N", 0.7311, 0.3845, 0.5392], ["N", 0.0344, 0.9878, 0.9043], ["O", 0.2876, 0.3124, 0.7297], ["Hf", 0.7898, 0.2477, 0.6412], ["O", 0.2727, 0.0504, 0.9513], ["Hf", 0.15, 0.7023, 0.7922], ["Hf", 0.6917, 0.5067, 0.6743], ["O", 0.4366, 0.6228, 0.889], ["Hf", 0.2883, 0.7806, 0.582], ["Hf", 0.1396, 0.6139, 0.9134], ["O", 0.2748, 0.7845, 0.9098], ["O", 0.904, 0.3911, 0.9868], ["O", 0.7272, 0.6315, 0.5713], ["O", 0.6482, 0.2414, 0.6051], ["Hf", 0.5185, 0.8954, 0.591], ["O", 0.4797, 0.5091, 0.9644], ["O", 0.9229, 0.7998, 0.9736], ["O", 0.6795, 0.2802, 0.8456], ["O", 0.9062, 0.2967, 0.5968], ["Hf", 0.4459, 0.7902, 0.9158], ["O", 0.6489, 0.8271, 0.5597], ["Hf", 0.5378, 0.2054, 0.8221], ["Hf", 0.8027, 0.1306, 0.8115], ["O", 0.765, 0.6454, 0.6513], ["O", 0.7351, 0.0913, 0.8746], ["O", 0.2496, 0.5048, 0.9432], ["O", 0.0483, 0.7569, 0.8997], ["O", 0.4869, 0.2491, 0.7192], ["N", 0.5399, 0.5237, 0.6326], ["Hf", 0.5919, 0.9227, 0.7713], ["O", 0.3343, 0.4164, 0.8708], ["O", 0.2435, 0.2162, 0.8888], ["Hf", 0.2448, 0.3052, 0.8345], ["O", 0.6585, 0.5704, 0.8632], ["O", 0.2873, 0.771, 0.523], ["O", 0.6615, 0.9204, 0.8275], ["Hf", 0.5924, 0.569, 0.9243], ["O", 0.2467, 0.8268, 0.7004], ["Hf", 0.6494, 0.2559, 0.9111], ["Hf", 0.3482, 0.2178, 0.6817], ["O", 0.3671, 0.1507, 0.6063], ["N", 0.4998, 0.9536, 0.9089], ["O", 0.0219, 0.1937, 0.9458], ["Hf", 0.6595, 0.9704, 0.671], ["Hf", 0.5872, 0.6669, 0.5449], ["O", 0.0158, 0.4984, 0.7264], ["Hf", 0.4753, 0.6448, 0.7574], ["Hf", 0.3562, 0.5623, 0.8393], ["Hf", 0.6642, 0.9329, 0.8881], ["O", 0.3658, 0.8977, 0.6204], ["O", 0.9956, 0.4579, 0.5358], ["O", 0.292, 0.4707, 0.5824], ["O", 0.2408, 0.0003, 0.7452], ["Hf", 0.209, 0.675, 0.6774], ["O", 0.9228, 0.1134, 0.6329], ["O", 0.2179, 0.1586, 0.8001], ["N", 0.9754, 0.5401, 0.6147], ["O", 0.0502, 0.8204, 0.7622], ["O", 0.4674, 0.3093, 0.5692], ["O", 0.1817, 0.6688, 0.6054], ["O", 0.0656, 0.7404, 0.6767], ["Hf", 0.1629, 0.869, 0.8811], ["O", 0.9337, 0.9173, 0.6953], ["O", 0.8291, 0.7566, 0.7977], ["N", 0.016, 0.6077, 0.8049], ["O", 0.422, 0.0776, 0.8339], ["O", 0.2534, 0.0094, 0.8732], ["O", 0.07, 0.313, 0.7497], ["O", 0.8168, 0.273, 0.9215], ["O", 0.719, 0.9013, 0.7301], ["N", 0.1784, 0.1853, 0.675], ["Hf", 0.8728, 0.8649, 0.7533], ["O", 0.115, 0.6407, 0.9776], ["Hf", 0.1021, 0.9131, 0.7137], ["O", 0.1996, 0.8572, 0.8212], ["Hf", 0.3674, 0.4975, 0.6358], ["O", 0.7244, 0.5839, 0.7905], ["Hf", 0.8649, 0.4404, 0.5752], ["O", 0.5655, 0.3975, 0.9081], ["O", 0.4858, 0.5162, 0.8007], ["Hf", 0.1456, 0.1703, 0.7393], ["O", 0.1103, 0.9568, 0.65], ["O", 0.0043, 0.0018, 0.5297], ["Hf", 0.1489, 0.0593, 0.5385], ["O", 0.6087, 0.1641, 0.5178], ["O", 0.3928, 0.8512, 0.9784], ["O", 0.8571, 0.9965, 0.7903], ["O", 0.779, 0.9373, 0.6281], ["O", 0.3615, 0.3373, 0.6423], ["O", 0.526, 0.5118, 0.5377], ["N", 0.1498, 0.1456, 0.5912], ["Hf", 0.9418, 0.9522, 0.6365], ["Hf", 0.1497, 0.1108, 0.9186], ["O", 0.5353, 0.9825, 0.7135], ["O", 0.8049, 0.9919, 0.9388], ["O", 0.4126, 0.2677, 0.9582], ["O", 0.7904, 0.8167, 0.8852], ["Hf", 0.377, 0.9221, 0.7151], ["Hf", 0.2903, 0.0053, 0.8068], ["Hf", 0.1758, 0.455, 0.7336], ["Hf", 0.2469, 0.0324, 0.6264], ["Hf", 0.6011, 0.4071, 0.5809], ["Hf", 0.401, 0.0776, 0.8986], ["O", 0.8169, 0.4997, 0.7158], ["O", 0.4042, 0.2849, 0.809], ["O", 0.4873, 0.0094, 0.5441], ["O", 0.2694, 0.4456, 0.7903], ["Hf", 0.913, 0.3644, 0.7319], ["O", 0.2615, 0.2326, 0.5254], ["Hf", 0.8879, 0.1266, 0.9061], ["N", 0.7433, 0.5233, 0.9505], ["Hf", 0.8776, 0.6053, 0.7639], ["Hf", 0.653, 0.225, 0.73], ["O", 0.5986, 0.3413, 0.7775]]}, "structure_after_r2scan": {"lattice_angstrom": [[12.272, 0.0, 0.0], [0.0, 12.272, 0.0], [0.0, 0.0, 32.089]], "sites_fractional": [["Ga", 0.9999, 0.0257, 0.4693], ["Ga", 0.229, 0.2279, 0.4674], ["Ga", 0.027, 0.5154, 0.4828], ["Ga", 0.2072, 0.7074, 0.4801], ["Ga", 0.5287, 0.05, 0.4893], ["Ga", 0.691, 0.284, 0.4989], ["Ga", 0.5252, 0.5289, 0.4756], ["Ga", 0.7162, 0.7295, 0.4584], ["Sb", 0.1206, 0.3797, 0.429], ["Sb", 0.3838, 0.1205, 0.431], ["Sb", 0.1118, 0.8648, 0.4324], ["Sb", 0.3639, 0.6227, 0.4326], ["Sb", 0.6184, 0.3769, 0.4306], ["Sb", 0.8524, 0.1502, 0.4368], ["Sb", 0.6234, 0.9046, 0.4325], ["Sb", 0.8819, 0.6183, 0.4317], ["Ga", 0.9916, 0.2469, 0.3843], ["Ga", 0.2469, 0.9908, 0.3852], ["Ga", 0.9969, 0.7475, 0.3813], ["Ga", 0.2512, 0.5003, 0.3818], ["Ga", 0.4987, 0.249, 0.382], ["Ga", 0.7583, 0.0132, 0.3835], ["Ga", 0.4951, 0.7559, 0.3866], ["Ga", 0.7513, 0.4969, 0.3831], ["Sb", 0.125, 0.125, 0.3346], ["Sb", 0.375, 0.375, 0.3346], ["Sb", 0.125, 0.625, 0.3346], ["Sb", 0.375, 0.875, 0.3346], ["Sb", 0.625, 0.125, 0.3346], ["Sb", 0.875, 0.375, 0.3346], ["Sb", 0.625, 0.625, 0.3346], ["Sb", 0.875, 0.875, 0.3346], ["Ga", 0.0, 0.0, 0.2868], ["Ga", 0.25, 0.25, 0.2868], ["Ga", 0.0, 0.5, 0.2868], ["Ga", 0.25, 0.75, 0.2868], ["Ga", 0.5, 0.0, 0.2868], ["Ga", 0.75, 0.25, 0.2868], ["Ga", 0.5, 0.5, 0.2868], ["Ga", 0.75, 0.75, 0.2868], ["Sb", 0.125, 0.375, 0.239], ["Sb", 0.375, 0.125, 0.239], ["Sb", 0.125, 0.875, 0.239], ["Sb", 0.375, 0.625, 0.239], ["Sb", 0.625, 0.375, 0.239], ["Sb", 0.875, 0.125, 0.239], ["Sb", 0.625, 0.875, 0.239], ["Sb", 0.875, 0.625, 0.239], ["Ga", 0.0, 0.25, 0.1912], ["Ga", 0.25, 0.0, 0.1912], ["Ga", 0.0, 0.75, 0.1912], ["Ga", 0.25, 0.5, 0.1912], ["Ga", 0.5, 0.25, 0.1912], ["Ga", 0.75, 0.0, 0.1912], ["Ga", 0.5, 0.75, 0.1912], ["Ga", 0.75, 0.5, 0.1912], ["Sb", 0.125, 0.125, 0.1434], ["Sb", 0.375, 0.375, 0.1434], ["Sb", 0.125, 0.625, 0.1434], ["Sb", 0.375, 0.875, 0.1434], ["Sb", 0.625, 0.125, 0.1434], ["Sb", 0.875, 0.375, 0.1434], ["Sb", 0.625, 0.625, 0.1434], ["Sb", 0.875, 0.875, 0.1434], ["Ga", 0.0013, 1.0, 0.0929], ["Ga", 0.2551, 0.2458, 0.0937], ["Ga", 0.0068, 0.491, 0.0965], ["Ga", 0.2508, 0.7505, 0.096], ["Ga", 0.5095, 0.9929, 0.0961], ["Ga", 0.7475, 0.2505, 0.0942], ["Ga", 0.5006, 0.4968, 0.0947], ["Ga", 0.7506, 0.7528, 0.0948], ["Sb", 0.1314, 0.3729, 0.0434], ["Sb", 0.3847, 0.1119, 0.0482], ["Sb", 0.1347, 0.877, 0.0452], ["Sb", 0.3705, 0.6229, 0.0479], ["Sb", 0.6164, 0.367, 0.0451], ["Sb", 0.8682, 0.1234, 0.0434], ["Sb", 0.6387, 0.8867, 0.0424], ["Sb", 0.8779, 0.6175, 0.0531], ["Ga", 0.9807, 0.2659, 0.9993], ["Ga", 0.2992, 0.9614, 0.9984], ["Ga", 0.0119, 0.7319, 0.0079], ["Ga", 0.2154, 0.5398, 0.999], ["Ga", 0.5111, 0.2174, 0.9958], ["Ga", 0.7181, 0.0502, 0.9875], ["Ga", 0.4898, 0.7642, 0.0076], ["Ga", 0.7682, 0.4808, 0.0064], ["O", 0.2063, 0.9479, 0.5697], ["O", 0.3307, 0.6802, 0.7934], ["O", 0.8263, 0.4465, 0.8661], ["Hf", 0.5094, 0.6907, 0.6631], ["O", 0.2113, 0.5083, 0.6734], ["Hf", 0.0408, 0.2382, 0.6299], ["O", 0.6186, 0.1106, 0.7818], ["O", 0.7053, 0.1307, 0.6819], ["O", 0.1913, 0.6191, 0.854], ["Hf", 0.3891, 0.4076, 0.9299], ["Hf", 0.2718, 0.2954, 0.5812], ["O", 0.4418, 0.7697, 0.714], ["O", 0.5903, 0.6138, 0.7097], ["Hf", 0.4207, 0.3875, 0.7574], ["O", 0.1333, 0.1098, 0.4739], ["Hf", 0.8634, 0.4361, 0.9272], ["O", 0.9158, 0.1673, 0.8492], ["N", 0.6267, 0.1572, 0.9635], ["O", 0.4004, 0.5197, 0.721], ["O", 0.4402, 0.7482, 0.5724], ["O", 0.1202, 0.3656, 0.6001], ["O", 0.5081, 0.1919, 0.8841], ["O", 0.9155, 0.2977, 0.6763], ["O", 0.0049, 0.5179, 0.9033], ["O", 0.0334, 0.0607, 0.7347], ["O", 0.5722, 0.7583, 0.7869], ["N", 0.5913, 0.8217, 0.6413], ["O", 0.1258, 0.6044, 0.5108], ["N", 0.5987, 0.6651, 0.4818], ["Hf", 0.5162, 0.1604, 0.578], ["Hf", 0.9102, 0.8588, 0.9186], ["O", 0.0897, 0.3662, 0.8369], ["O", 0.5558, 0.0393, 0.6215], ["O", 0.5777, 0.7792, 0.8785], ["O", 0.6914, 0.3404, 0.6887], ["Hf", 0.7347, 0.7758, 0.607], ["Hf", 0.6842, 0.7217, 0.8325], ["O", 0.873, 0.7145, 0.7177], ["O", 0.5428, 0.7132, 0.9558], ["O", 0.7364, 0.4298, 0.6206], ["Hf", 0.9788, 0.4774, 0.8382], ["O", 0.3417, 0.0534, 0.6779], ["O", 0.1789, 0.6287, 0.7385], ["Hf", 0.9237, 0.663, 0.6561], ["O", 0.7966, 0.2396, 0.7608], ["O", 0.8636, 0.4363, 0.7919], ["Hf", 0.1034, 0.5284, 0.5787], ["O", 0.9016, 0.7895, 0.6157], ["O", 0.4096, 0.9306, 0.7773], ["Hf", 0.7021, 0.4478, 0.8232], ["O", 0.3499, 0.6703, 0.647], ["N", 0.7211, 0.3901, 0.5376], ["N", 0.0242, 0.989, 0.9041], ["O", 0.2792, 0.3148, 0.7276], ["Hf", 0.7805, 0.2507, 0.6405], ["O", 0.2642, 0.0502, 0.9511], ["Hf", 0.1401, 0.7056, 0.7917], ["Hf", 0.6835, 0.5099, 0.6737], ["O", 0.429, 0.6231, 0.8882], ["Hf", 0.2752, 0.7886, 0.5795], ["Hf", 0.1341, 0.6172, 0.9134], ["O", 0.2656, 0.7826, 0.9092], ["O", 0.8996, 0.3907, 0.9866], ["O", 0.714, 0.6369, 0.5699], ["O", 0.6387, 0.246, 0.6038], ["Hf", 0.5054, 0.9002, 0.5904], ["O", 0.4724, 0.5071, 0.9641], ["O", 0.9166, 0.7983, 0.9725], ["O", 0.6712, 0.2828, 0.8444], ["O", 0.8958, 0.3009, 0.5954], ["Hf", 0.438, 0.7901, 0.9156], ["O", 0.6363, 0.8325, 0.5588], ["Hf", 0.5277, 0.2075, 0.8214], ["Hf", 0.7923, 0.1324, 0.811], ["O", 0.7544, 0.6503, 0.6499], ["O", 0.7262, 0.0944, 0.874], ["O", 0.2438, 0.5049, 0.9425], ["O", 0.0401, 0.7583, 0.8992], ["O", 0.4783, 0.2526, 0.7168], ["N", 0.5294, 0.5276, 0.6313], ["Hf", 0.5814, 0.9234, 0.7711], ["O", 0.3289, 0.4155, 0.8698], ["O", 0.2339, 0.2176, 0.8882], ["Hf", 0.2371, 0.3061, 0.8339], ["O", 0.652, 0.5724, 0.8634], ["O", 0.2721, 0.7824, 0.5206], ["O", 0.6523, 0.9264, 0.8268], ["Hf", 0.5864, 0.5668, 0.9247], ["O", 0.2371, 0.8298, 0.6995], ["Hf", 0.643, 0.2567, 0.9101], ["Hf", 0.3413, 0.221, 0.6795], ["O", 0.3579, 0.157, 0.6072], ["N", 0.49, 0.9551, 0.9079], ["O", 0.0136, 0.1948, 0.9452], ["Hf", 0.6474, 0.9746, 0.6708], ["Hf", 0.5748, 0.6734, 0.5432], ["O", 0.0062, 0.5013, 0.7275], ["Hf", 0.4666, 0.6468, 0.7576], ["Hf", 0.3476, 0.563, 0.8391], ["Hf", 0.6549, 0.9347, 0.8877], ["O", 0.3533, 0.9027, 0.6188], ["O", 0.9857, 0.4641, 0.5346], ["O", 0.2817, 0.4747, 0.5808], ["O", 0.2298, 0.0008, 0.7452], ["Hf", 0.1995, 0.6783, 0.6771], ["O", 0.9114, 0.1183, 0.632], ["O", 0.2098, 0.161, 0.799], ["N", 0.9655, 0.5461, 0.6131], ["O", 0.0405, 0.8234, 0.7609], ["O", 0.458, 0.3137, 0.5678], ["O", 0.1738, 0.6733, 0.6033], ["O", 0.0564, 0.7437, 0.6746], ["Hf", 0.1542, 0.8712, 0.8814], ["O", 0.9238, 0.9197, 0.6945], ["O", 0.8191, 0.7587, 0.796], ["N", 0.0066, 0.6129, 0.8046], ["O", 0.4109, 0.0812, 0.8337], ["O", 0.2429, 0.0118, 0.873], ["O", 0.0616, 0.314, 0.7468], ["O", 0.81, 0.2737, 0.9203], ["O", 0.7079, 0.9028, 0.7292], ["N", 0.171, 0.1863, 0.6728], ["Hf", 0.862, 0.8673, 0.7522], ["O", 0.1104, 0.6422, 0.9775], ["Hf", 0.0922, 0.9162, 0.7127], ["O", 0.1878, 0.859, 0.8213], ["Hf", 0.3563, 0.5024, 0.6345], ["O", 0.7159, 0.5852, 0.7902], ["Hf", 0.8546, 0.4452, 0.5742], ["O", 0.5567, 0.3978, 0.9069], ["O", 0.4762, 0.5181, 0.7999], ["Hf", 0.1391, 0.1724, 0.7378], ["O", 0.099, 0.9606, 0.649], ["O", 0.9977, 0.0145, 0.5275], ["Hf", 0.1429, 0.0702, 0.537], ["O", 0.601, 0.1675, 0.5169], ["O", 0.3875, 0.8501, 0.9778], ["O", 0.8483, 0.0008, 0.7882], ["O", 0.7676, 0.9408, 0.6285], ["O", 0.3493, 0.3429, 0.6408], ["O", 0.5176, 0.5162, 0.536], ["N", 0.1407, 0.1535, 0.5904], ["Hf", 0.9307, 0.9564, 0.6359], ["Hf", 0.1413, 0.1119, 0.9188], ["O", 0.5242, 0.9857, 0.7134], ["O", 0.7957, 0.9901, 0.9372], ["O", 0.4054, 0.2645, 0.9565], ["O", 0.7816, 0.8166, 0.8828], ["Hf", 0.3663, 0.9254, 0.7154], ["Hf", 0.2795, 0.0077, 0.807], ["Hf", 0.1667, 0.4581, 0.7331], ["Hf", 0.2346, 0.0386, 0.6262], ["Hf", 0.5906, 0.4125, 0.5798], ["Hf", 0.3927, 0.0808, 0.8986], ["O", 0.808, 0.5008, 0.7149], ["O", 0.3946, 0.2858, 0.807], ["O", 0.4779, 0.0147, 0.5432], ["O", 0.2619, 0.4468, 0.7889], ["Hf", 0.9043, 0.3657, 0.7321], ["O", 0.2521, 0.2311, 0.5248], ["Hf", 0.8813, 0.1256, 0.9054], ["N", 0.7377, 0.52, 0.9498], ["Hf", 0.8688, 0.6075, 0.7629], ["Hf", 0.6432, 0.2289, 0.7292], ["O", 0.5884, 0.3429, 0.7761]]}, "definitions": "The barrier for holes is the channel's valence edge less the insulator's, and that for electrons is the insulator's conduction edge less the channel's. By our own rule, the glass's valence edge passes over one filled level for every 20 anions, which in oxides usually puts it 0.2 to 0.7 eV under the highest, and with nitrogen can put it further. Its conduction edge passes over up to as many empty levels that are spread over fewer than ten atoms.", "run_times": ["r²SCAN and HSE06 on the channel's crystal in our DFT code (8 atoms): 64 s on 16 vCPUs (AMD EPYC).", "melt, quench and vibrations of the glass with PET-MAD, 6 runs (99 atoms): 1,754 to 2,446 s each on 4 vCPUs (AMD EPYC).", "r²SCAN relaxation of the glass in our DFT code, 6 runs (99 atoms): 129 to 827 s each on 16 vCPUs (AMD EPYC, Intel Xeon).", "levels of the glass in our DFT code, once with HSE06 and twice with dielectric-dependent PBE0, 6 runs (99 atoms): 423 to 873 s each on 16 vCPUs (AMD EPYC, Intel Xeon).", "melt and quench of the insulator on the channel with PET-MAD, 10 runs (253 atoms): 480 to 1,538 s each on 16 vCPUs (AMD EPYC, Intel Xeon).", "r²SCAN relaxation of the stack in our DFT code, 10 runs (253 atoms): 360 to 1,052 s each on 16 vCPUs (AMD EPYC, Intel Xeon)."]}